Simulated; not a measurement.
{"formula": "Zr(PO4)F", "space_group": "C2/c", "property": "Seebeck coefficient against doping and temperature", "of": {"carriers": "electrons"}, "method": {"name": "Boltzmann equation at a constant relaxation time, on r²SCAN's bands with spin–orbit coupling", "program": "The DFT code and BoltzTraP2 26.3.1", "known_error": "In our only tests with gaps over 1 eV in r²SCAN, on three oxides and TiCoSb, whose gaps reach 2.2 eV, it fell short of all 14 measured coefficients, typically by a third."}, "notes": ["BoltzTraP2 interpolated the bands from 232 k-points that symmetry leaves distinct, and misses further points near the edges by about 2 meV.", "Each mass is that of one parabolic band with as many electrons and the same conductivity or Seebeck coefficient.", "While one sign of carrier conducts, the coefficient depends on how the relaxation time changes with energy, and not on its length. The second set of values has scattering in proportion to the density of states, which in doped crystals missed measurements by more, nearly always falling short, and sometimes had the wrong sign.", "Doping only moves the Fermi level in the static crystal's bands, which is crude at 10²¹ per cm³. Phonon drag and polarons are left out, and whether the crystal can be so doped or so heated isn't calculated.", "The remaining notes are on the crystal's structure and ground state.", "The gap in r²SCAN is typically 20 to 30% too narrow, by our tests."], "caution": "Some of these results are doubtful; see the notes after them.", "structure": {"cell": {"a": 7.717, "b": 7.373, "c": 7.715, "beta": 117.81}, "sites": [["Zr", "4c", 0.25, 0.25, 0], ["P", "4e", 0, 0.1303, 0.25], ["O", "8f", 0.0978, 0.2494, 0.1585], ["O", "8f", 0.1553, 0.0084, 0.408], ["F", "4e", 0, 0.6632, 0.25]], "relaxed_in": "r²SCAN", "starting_structure": "a guess, made by putting other elements into another crystal's structure, and relaxing or resizing it with learned potentials"}, "values": {"net_doping_per_cm3": [1e+18, 1e+19, 1e+20, 1e+21], "seebeck_coefficient_microvolt_per_K": {"300 K": [-662, -464, -270, -101], "600 K": [-743, -545, -347, -156], "900 K": [-784, -585, -387, -192]}, "seebeck_coefficient_with_scattering_by_density_of_states_microvolt_per_K": {"300 K": [-597, -400, -210, -68], "600 K": [-693, -495, -299, -116], "900 K": [-742, -543, -346, -152]}, "seebeck_coefficient_by_axis_microvolt_per_K": {"best conducting": {"300 K": [-672, -475, -281, -114], "600 K": [-759, -560, -363, -172], "900 K": [-796, -598, -400, -203]}, "second": {"300 K": [-660, -462, -267, -90], "600 K": [-725, -527, -329, -132], "900 K": [-760, -562, -364, -165]}, "third": {"300 K": [-597, -398, -201, -18], "600 K": [-691, -493, -298, -140], "900 K": [-803, -606, -411, -246]}}, "conductivity_over_relaxation_time_1e18_per_ohm_m_s": {"300 K": [0.013, 0.13, 1.3, 11], "600 K": [0.01, 0.1, 1.0, 9.0], "900 K": [0.0077, 0.077, 0.76, 6.9]}, "conductivity_over_relaxation_time_by_axis_1e18_per_ohm_m_s": {"best conducting": {"300 K": [0.02, 0.2, 2.0, 18], "600 K": [0.018, 0.18, 1.7, 16], "900 K": [0.014, 0.14, 1.4, 13]}, "second": {"300 K": [0.017, 0.17, 1.6, 14], "600 K": [0.012, 0.12, 1.2, 10], "900 K": [0.0083, 0.083, 0.81, 6.9]}, "third": {"300 K": [0.0025, 0.025, 0.22, 0.85], "600 K": [0.0011, 0.011, 0.11, 0.7], "900 K": [0.00079, 0.0079, 0.077, 0.66]}}, "fermi_level_above_the_conduction_band_bottom_eV": {"300 K": [-0.13, -0.08, -0.01, 0.08], "600 K": [-0.33, -0.21, -0.09, 0.05], "900 K": [-0.55, -0.37, -0.19, 0.0]}, "conductivity_mass_in_electron_masses": {"300 K": [2.2, 2.2, 2.2, 2.6], "600 K": [2.7, 2.7, 2.8, 3.1], "900 K": [3.6, 3.6, 3.7, 4.1]}, "seebeck_mass_in_electron_masses": {"300 K": [3.7, 3.7, 3.7, 3.7], "600 K": [3.5, 3.5, 3.4, 3.2], "900 K": [3.2, 3.2, 3.1, 3.0]}, "highest_power_factor_over_relaxation_time_1e10_W_per_m_K2_s": {"300 K": 13, "600 K": 22, "900 K": 25}, "doping_at_that_power_factor_per_cm3": {"300 K": 5e+20, "600 K": 8e+20, "900 K": 1e+21}, "seebeck_coefficient_at_that_power_factor_microvolt_per_K": {"300 K": -153, "600 K": -178, "900 K": -192}, "gap_of_these_bands_eV": 4.92}, "ground_state": {"method": "r²SCAN", "program": "dft", "energy_above_hull_meV_per_atom": 7, "magnetic_order": "none"}, "notes_on_the_results": {"notes": ["The bands have a gap of 4.92 eV, against a gap of 4.92 eV without spin–orbit coupling.", "Within 0.3 eV of their bottom, the conduction bands have minima at the zone-boundary point k = (0.5, 0.5, −0.5) (2 valleys) and at Γ (one valley, 0.28 eV higher). Here k is in the reciprocal axes of the conventional cell. Valleys with a barrier of under 15 meV between them count as one.", "The values without an axis are for grains of all orientations side by side. In so low a symmetry the axes are the conductivity's principal ones, which are found anew at each doping and temperature. It can conduct under 5% as well along the third as it does at best, so the coefficient there is of little use.", "The highest power factor is sought among the dopings of 10¹⁷ to 10²¹ per cm³ that give the coefficient the carriers' own sign, and leave the Fermi level within 0.5 eV of the gap. At 900 K it is still rising at one of those limits."]}, "run_times": {"this_property": ["r²SCAN+SOC single point with band energies, 2 runs (14 atoms, 45 k-points): 14 s (bands at 70 k-points) and 47 s (bands at 202 k-points) on 16 vCPUs (AMD EPYC).", "BoltzTraP2, band interpolation and Boltzmann transport (14 atoms, 12 bands, 232 irreducible k-points): 5 s on 4 vCPUs (AMD EPYC).", "BoltzTraP2, band interpolation and search for valleys (14 atoms, 12 bands, 232 irreducible k-points): 2 s on 4 vCPUs (AMD EPYC).", "Together these used 17 vCPU-minutes."]}}